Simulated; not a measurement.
{"material": "amorphous Zr₀.₆Al₀.₄O₁.₈ on GaN", "family": "amorphous insulators on GaN and silicon carbide", "design": {"channel": "GaN", "host": "Zr", "guest": "Al", "share": 0.4, "nitrogen": 0}, "what": "one cell of amorphous Zr₀.₆Al₀.₄O₁.₈", "formula": "Al16Zr24O72", "method": "Quenched from the melt with the learned potential PET-MAD, which also gave the vibrations, and relaxed with its cell in r²SCAN (our DFT code). The gap with vibrations is from one snapshot, so its difference from the gap at rest is noisy. A gap is at Γ. It passes over one filled level for every 20 anions, and up to as many empty ones that are spread over fewer than ten atoms. The optical permittivity is from r²SCAN in VASP.", "check_against_measurements": {"summary": "Barriers for holes were compared with 18 photoemission values from three groups, mostly of simple oxides on GaN. A change of insulator within one group's values was 0.63 eV off, against 1.03 eV for predicting no change, but among the metal oxides alone it was hardly better than predicting no change. Barriers for electrons failed the same check (1.6 eV off, no better than no change), and oxynitrides, the interface's own dipole and the other properties are unchecked.", "properties": {"barrier for holes": {"bar": "missed, with an error in a change of 0.63 eV, where 0.5 was allowed and predicting no change gives 1.03", "least_change_taken_as_resolved": "0.65 eV"}}, "failed": {"barrier for electrons": "an error in a change of 1.63 eV, against a bar of 0.50 and 1.60 for predicting no change"}}, "known_limit": "Against 12 measured cases on GaN and SiC, ten of this method's conduction edges were within about 0.8 eV, as often high as low. MgO's was about 3 eV too low, and that of an oxide of Al and Ti 1.5 eV too high. So a change in the barrier for electrons between insulators was no better than predicting none.", "caveats": ["By our own rule, a cell is partly crystallised if its cations' strongest Bragg peak is over half a perfect crystal's. Glassy ones have 0.15 to 0.4 of it, and some lie between.", "The hybrid's gaps of these glasses can miss those of real films by about 2 eV either way. Silica's is 9.9 eV against a measured 8.9 (Afanas'ev and Stesmans, 2000), and MgO's barriers on GaN are 2.3 eV for holes and 0.1 for electrons, against a measured 1.2 and 2.8 (Supardan and colleagues, 2019)."], "quench_ps": 13.8, "partly_crystallised": false, "density_g_cm3": 4.664, "optical_permittivity_zz": 3.944, "gap_ev": {"r2scan": 4.304, "hse06": 5.426, "dielectric_dependent_pbe0": 6.232, "dielectric_dependent_pbe0_with_vibrations": 6.139}, "cations": {"Al": {"anions_around": 4.375, "median_bond_angstrom": 1.789}, "Zr": {"anions_around": 6.667, "median_bond_angstrom": 2.155}}, "largest_force_left_ev_angstrom": 0.042, "structure_from_learned_potential": {"lattice_angstrom": [[11.101, 0.0, 0.0], [0.0, 11.101, 0.0], [0.0, 0.0, 11.101]], "sites_fractional": [["Al", 0.3624, 0.6385, 0.9469], ["O", 0.9676, 0.6085, 0.6485], ["Zr", 0.9313, 0.8371, 0.0248], ["O", 0.1894, 0.087, 0.3122], ["Zr", 0.4544, 0.4043, 0.7552], ["Al", 0.6417, 0.0901, 0.3725], ["Al", 0.6036, 0.3606, 0.9897], ["O", 0.6898, 0.2324, 0.3239], ["O", 0.8557, 0.2419, 0.5981], ["O", 0.7328, 0.6004, 0.7599], ["O", 0.8685, 0.2075, 0.8806], ["Zr", 0.3628, 0.5796, 0.5352], ["Zr", 0.4605, 0.0664, 0.9789], ["O", 0.2129, 0.5941, 0.9093], ["O", 0.3633, 0.627, 0.1049], ["O", 0.7835, 0.875, 0.1581], ["O", 0.8268, 0.9711, 0.9323], ["Zr", 0.8297, 0.3124, 0.2079], ["O", 0.1738, 0.5955, 0.5433], ["Al", 0.0218, 0.662, 0.5086], ["O", 0.547, 0.9822, 0.8197], ["O", 0.2263, 0.3289, 0.2505], ["Al", 0.8863, 0.6196, 0.7833], ["Zr", 0.4929, 0.5873, 0.2673], ["O", 0.6759, 0.5099, 0.9779], ["O", 0.9898, 0.966, 0.1669], ["O", 0.3019, 0.4833, 0.6974], ["O", 0.0139, 0.0737, 0.7169], ["O", 0.6186, 0.212, 0.9221], ["O", 0.8587, 0.3572, 0.3946], ["Zr", 0.563, 0.1311, 0.6866], ["Zr", 0.0465, 0.5464, 0.0354], ["O", 0.5861, 0.7719, 0.7308], ["O", 0.6269, 0.1492, 0.5191], ["O", 0.6063, 0.3206, 0.6722], ["Zr", 0.6932, 0.3361, 0.5007], ["Al", 0.0797, 0.0958, 0.198], ["O", 0.583, 0.429, 0.3784], ["Zr", 0.4983, 0.8507, 0.4484], ["O", 0.3378, 0.9316, 0.3943], ["O", 0.1606, 0.3967, 0.006], ["O", 0.1363, 0.7354, 0.7556], ["Zr", 0.9717, 0.214, 0.4556], ["Al", 0.3474, 0.8952, 0.2372], ["O", 0.4502, 0.3788, 0.9408], ["O", 0.6751, 0.8227, 0.5039], ["Al", 0.8734, 0.1525, 0.7301], ["Zr", 0.4091, 0.875, 0.7361], ["Zr", 0.315, 0.3495, 0.087], ["Zr", 0.0247, 0.8894, 0.7263], ["O", 0.1345, 0.5555, 0.1981], ["Al", 0.5553, 0.3169, 0.2658], ["O", 0.3819, 0.7613, 0.5888], ["O", 0.8092, 0.1448, 0.1151], ["Zr", 0.6022, 0.8543, 0.1334], ["Zr", 0.2975, 0.2276, 0.3915], ["Al", 0.844, 0.0176, 0.207], ["O", 0.8483, 0.8855, 0.6529], ["Zr", 0.227, 0.1292, 0.7285], ["O", 0.8809, 0.6524, 0.0554], ["O", 0.8914, 0.7702, 0.8407], ["O", 0.5234, 0.6556, 0.4424], ["O", 0.113, 0.3147, 0.4594], ["O", 0.0776, 0.9066, 0.9019], ["O", 0.3966, 0.2273, 0.7228], ["O", 0.5169, 0.5321, 0.6297], ["O", 0.09, 0.7304, 0.0367], ["O", 0.4611, 0.2015, 0.3288], ["O", 0.754, 0.5192, 0.5167], ["O", 0.8743, 0.7064, 0.4269], ["O", 0.1363, 0.2651, 0.8009], ["O", 0.7918, 0.0184, 0.3599], ["O", 0.4758, 0.9832, 0.5985], ["O", 0.2412, 0.1306, 0.5418], ["Zr", 0.1367, 0.5575, 0.7359], ["O", 0.3099, 0.6062, 0.3405], ["O", 0.9648, 0.1885, 0.2704], ["Zr", 0.8586, 0.881, 0.4726], ["Zr", 0.6505, 0.6505, 0.5901], ["O", 0.2074, 0.9434, 0.6622], ["O", 0.6258, 0.0158, 0.0422], ["O", 1.0, 0.03, 0.4664], ["O", 0.0498, 0.8212, 0.5249], ["O", 0.1097, 0.1556, 0.0573], ["O", 0.3357, 0.7895, 0.8954], ["O", 0.4633, 0.7811, 0.2639], ["O", 0.3307, 0.0298, 0.8419], ["O", 0.4198, 0.9387, 0.1023], ["O", 0.571, 0.964, 0.3134], ["O", 0.2128, 0.8215, 0.2237], ["Al", 0.1751, 0.7765, 0.9083], ["Zr", 0.1762, 0.9656, 0.4759], ["O", 0.6307, 0.661, 0.172], ["O", 0.6482, 0.7749, 0.9581], ["O", 0.9898, 0.5193, 0.8544], ["O", 0.3277, 0.4058, 0.4587], ["Al", 0.6257, 0.6366, 0.8769], ["O", 0.3745, 0.1882, 0.0736], ["Al", 0.2418, 0.6725, 0.2022], ["Al", 0.7486, 0.1165, 0.9691], ["Zr", 0.1701, 0.4674, 0.3658], ["Al", 0.8514, 0.5368, 0.387], ["O", 0.6539, 0.3347, 0.1355], ["O", 0.0088, 0.5401, 0.4029], ["O", 0.8037, 0.5062, 0.2376], ["O", 0.9364, 0.3858, 0.0722], ["Al", 0.7508, 0.5787, 0.1068], ["O", 0.4493, 0.4215, 0.1922], ["O", 0.4781, 0.5864, 0.8574], ["Zr", 0.0332, 0.2669, 0.9516], ["Zr", 0.7201, 0.891, 0.804], ["O", 0.7341, 0.0711, 0.7372]]}, "structure_after_r2scan": {"lattice_angstrom": [[11.033, 0.005, 0.214], [0.005, 10.932, -0.22], [0.214, -0.22, 11.147]], "sites_fractional": [["Al", 0.3651, 0.6505, 0.9518], ["O", 0.9698, 0.5813, 0.6582], ["Zr", 0.9262, 0.8386, 0.0234], ["O", 0.2132, 0.0752, 0.2547], ["Zr", 0.4618, 0.4124, 0.7564], ["Al", 0.6551, 0.087, 0.3768], ["Al", 0.6056, 0.3559, 0.9911], ["O", 0.6861, 0.2318, 0.3241], ["O", 0.8541, 0.2317, 0.5929], ["O", 0.7315, 0.6111, 0.7628], ["O", 0.8602, 0.2151, 0.8781], ["Zr", 0.3701, 0.5723, 0.5344], ["Zr", 0.4469, 0.0526, 0.9799], ["O", 0.2163, 0.5995, 0.9138], ["O", 0.367, 0.6402, 0.1079], ["O", 0.7843, 0.8861, 0.1576], ["O", 0.8227, 0.9718, 0.9225], ["Zr", 0.8326, 0.31, 0.2074], ["O", 0.1739, 0.5783, 0.5461], ["Al", 0.0216, 0.6448, 0.5238], ["O", 0.5385, 0.9792, 0.8195], ["O", 0.2301, 0.3252, 0.2458], ["Al", 0.8864, 0.6073, 0.7929], ["Zr", 0.506, 0.5897, 0.2712], ["O", 0.6854, 0.5053, 0.9811], ["O", 0.9982, 0.966, 0.1502], ["O", 0.3107, 0.4889, 0.6974], ["O", 0.008, 0.0712, 0.7154], ["O", 0.6155, 0.2057, 0.9211], ["O", 0.8602, 0.3485, 0.3921], ["Zr", 0.5581, 0.1304, 0.6925], ["Zr", 0.0589, 0.5582, 0.0481], ["O", 0.5746, 0.7803, 0.7052], ["O", 0.6179, 0.1482, 0.5199], ["O", 0.6112, 0.3201, 0.6805], ["Zr", 0.686, 0.3346, 0.5021], ["Al", 0.0882, 0.0994, 0.1648], ["O", 0.5776, 0.4314, 0.3804], ["Zr", 0.4968, 0.8574, 0.444], ["O", 0.351, 0.9731, 0.3975], ["O", 0.1645, 0.4019, 0.0061], ["O", 0.1361, 0.7264, 0.7569], ["Zr", 0.9691, 0.1961, 0.4488], ["Al", 0.3126, 0.942, 0.2453], ["O", 0.4566, 0.3849, 0.9414], ["O", 0.6765, 0.8454, 0.4934], ["Al", 0.8661, 0.1512, 0.7281], ["Zr", 0.3955, 0.8769, 0.7274], ["Zr", 0.3183, 0.3595, 0.0835], ["Zr", 0.0199, 0.8841, 0.7357], ["O", 0.1492, 0.5647, 0.2057], ["Al", 0.5551, 0.3173, 0.2636], ["O", 0.3614, 0.769, 0.5661], ["O", 0.8079, 0.1415, 0.1149], ["Zr", 0.5972, 0.8612, 0.1444], ["Zr", 0.2952, 0.214, 0.3823], ["Al", 0.8582, 0.0257, 0.2105], ["O", 0.8431, 0.8695, 0.659], ["Zr", 0.2229, 0.1391, 0.7183], ["O", 0.8863, 0.6533, 0.0645], ["O", 0.899, 0.7614, 0.8457], ["O", 0.5378, 0.662, 0.4457], ["O", 0.1065, 0.3036, 0.4425], ["O", 0.077, 0.9085, 0.9026], ["O", 0.3915, 0.237, 0.7164], ["O", 0.5244, 0.5336, 0.6246], ["O", 0.0939, 0.7436, 0.0454], ["O", 0.4561, 0.2014, 0.3107], ["O", 0.7554, 0.5041, 0.529], ["O", 0.8536, 0.6914, 0.4583], ["O", 0.1291, 0.2914, 0.779], ["O", 0.8085, 0.0282, 0.3685], ["O", 0.4659, 0.9886, 0.6023], ["O", 0.2223, 0.1242, 0.5349], ["Zr", 0.1386, 0.5409, 0.7406], ["O", 0.323, 0.5975, 0.3482], ["O", 0.9701, 0.1761, 0.2592], ["Zr", 0.8606, 0.8768, 0.4799], ["Zr", 0.663, 0.6622, 0.583], ["O", 0.2048, 0.9392, 0.665], ["O", 0.6149, 0.0145, 0.0424], ["O", 0.0164, 0.0104, 0.4536], ["O", 0.0455, 0.8049, 0.5356], ["O", 0.0961, 0.1628, 0.0254], ["O", 0.335, 0.799, 0.8956], ["O", 0.4588, 0.7809, 0.2737], ["O", 0.3243, 0.0396, 0.8323], ["O", 0.4042, 0.9357, 0.1123], ["O", 0.5837, 0.9657, 0.3076], ["O", 0.2092, 0.8243, 0.2873], ["Al", 0.1737, 0.7758, 0.9076], ["Zr", 0.1834, 0.9363, 0.4826], ["O", 0.6374, 0.6677, 0.1683], ["O", 0.645, 0.7773, 0.9538], ["O", 0.9903, 0.5105, 0.8678], ["O", 0.3255, 0.3924, 0.458], ["Al", 0.632, 0.6278, 0.8911], ["O", 0.3642, 0.1917, 0.058], ["Al", 0.2596, 0.6827, 0.2273], ["Al", 0.7428, 0.1142, 0.9727], ["Zr", 0.1744, 0.4625, 0.3669], ["Al", 0.8506, 0.5246, 0.3961], ["O", 0.6596, 0.3324, 0.1337], ["O", 0.0084, 0.5394, 0.4006], ["O", 0.7968, 0.5071, 0.2487], ["O", 0.9377, 0.394, 0.08], ["Al", 0.7592, 0.5733, 0.1137], ["O", 0.4568, 0.4264, 0.1883], ["O", 0.4834, 0.5921, 0.8607], ["Zr", 0.0246, 0.2873, 0.9354], ["Zr", 0.7083, 0.8865, 0.8054], ["O", 0.7289, 0.0658, 0.73]]}, "run_times": ["r²SCAN and HSE06 on the channel's crystal in our DFT code (4 atoms): 11 s on 16 vCPUs (Intel Xeon).", "melt, quench and vibrations of the glass with PET-MAD, 6 runs (112 atoms): 2,454 to 3,212 s each on 4 vCPUs (AMD EPYC).", "r²SCAN relaxation of the glass in our DFT code, 6 runs (112 atoms): 98 to 473 s each on 16 vCPUs (AMD EPYC, Intel Xeon).", "levels of the glass in our DFT code, once with HSE06 and twice with dielectric-dependent PBE0, 6 runs (112 atoms): 279 to 484 s each on 16 vCPUs (AMD EPYC, Intel Xeon).", "melt and quench of the insulator on the channel with PET-MAD, 10 runs (289 atoms): 643 to 2,499 s each on 16 vCPUs (AMD EPYC, Intel Xeon).", "r²SCAN relaxation of the stack in our DFT code, 10 runs (379 atoms): 356 to 819 s each on 16 vCPUs (AMD EPYC, Intel Xeon)."]}